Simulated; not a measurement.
{"property": "core-level binding energies and their shifts (XPS)", "surface": "TiN(111), with a full layer of NH in the places of the next N", "species": "What this step leaves on the surface.", "step": "First ligand exchange, on TiN(111), with a full layer of NH in the places of the next N: AlMe₂(OiPr) monomer binds at N–H and loses Me as CH₄", "equation": "N–H* + AlMe₂(OiPr) → N–AlMe(OiPr)* + CH₄", "notation": "A star marks what is bound to the surface. Me is methyl and OiPr is isopropoxo. AlMe₂(OiPr) arrives as a monomer. Such compounds can form dimers or chains, and the energies leave out what it takes to part those.", "molecules": ["AlMe₂(OiPr), isopropoxodimethylaluminium (DMAI)", "CH₄, methane"], "structure_from": "r²SCAN+rVV10 in our DFT code relaxed it, after a search with a learned potential. In that functional the step's energy is -2.25 eV, where a negative one is downhill. That doesn't show that the step occurs, and the product may have lower forms.", "series": ["Core levels after a step on several surfaces: AlMe₂(OiPr) monomer binds at X–H and loses Me as CH₄, changing the surface", "Core levels after a step on TiN(111), with a full layer of NH in the places of the next N: a precursor of Al binds at N–H and loses Me as CH₄, changing the rest of the precursor"], "slab": "The slab was cut from the bulk crystal, with 7 atomic layers, of which 4 are Ti. The lowest 3 are held at the bulk's places. A held layer of O covers its back. Here its cell has 48 Ti, 48 N, 13 O, 21 H, Al and 4 C in all, on 0.93 nm², which makes 1.08 of the added species per nm². The full, ordered layer is an idealised ending.", "definition": "A binding energy is the energy that takes one electron out of that atom's core shell, with the other electrons relaxed and the nuclei held, as in the main line of an X-ray photoelectron spectrum (XPS). It counts from the Fermi level. For a shift from a gas, the clean face's work function is added. A shift is this line less the other, so that a positive one is a higher binding energy. Its initial-state part is the change in the depth of the shell's Kohn–Sham level without a hole, and its final-state part is the rest, which is negative where the hole is better screened. Satellites, multiplets and vibrations are left out.", "method": "Plane-wave PAW DFT in VASP 6.6.1, in r²SCAN, RPBE and PBEsol, all on that one structure, with a cutoff of 450 eV, real-space projectors, Gaussian smearing of 0.15 eV, a shifted 3×3 mesh, and the Coulomb kernel cut off across the vacuum. The PAW files are Ti_sv, N_GW, O, H, Al_GW and C. Each energy is the difference of two self-consistent total energies, with and without the hole (ΔSCF). The hole is spherical and has no spin, and the rest of the core is frozen. The runs have no spin. The electron goes to the Fermi level. Our own classical correction, for a charge and its mirror image with the calculated dipole, takes out the repulsion of the hole's periodic images. Charges are Bader's, from critic2, and count the hole's own. They're only a rough guide to a shift, since a hole makes its atom's basin swell, and the border between two atoms of one element moves easily. So a species' gain of Bader electrons overstates what the hole draws from the slab, most of all where its atom is bonded to the surface. A bond here is a distance within about 0.4 Å of the sum of two covalent radii. For H that is 0.3 Å, so a line's fragment may be named without an H that bridges to the surface.", "scale": "The calculation gives only differences, so each functional is made to match one measured line of each element, which no shift depends on: Al 2p3/2 at 72.7 eV from the Fermi level in aluminium (as given by Preobrajenski et al., 2021); O 1s at 539.9 eV in H2O gas (as given by Ozaki et al., 2016); C 1s at 290.84 eV in CH4 gas (as given by Wang and Chong, 2025); N 1s at 405.52 eV in NH3 gas (as given by Jana and Herbert, 2023); Ti 2p3/2 at 453.8 eV from the Fermi level in titanium (as given by the X-Ray Data Booklet).", "known_errors": "Our lab check was on faces of metals, clean and with atoms or small molecules. r²SCAN missed 19 measured shifts of the substrate's own top atoms by 0.07 eV on average, or 20% of their mean size (RPBE by 0.06 eV and PBEsol by 0.06 eV), and by 0.1 at most, and had the right sign in 15 of the 15 of 0.2 eV or more. It missed 34 binding energies by 0.20 eV on average, or 0.05% (RPBE by 0.26 eV and PBEsol by 0.27 eV), and by 0.7 at most. In a change of those from one species or surface to another it missed by 0.29 eV, or 23% of the changes' mean size. That met our own marks. It had no case like this one, with such a species on this sort of substrate, so these values' errors may be larger. The scale of Al and Ti is set in a metallic crystal, and carries over to other materials less well. On such scales r²SCAN's binding energies of gases were off from measurements by -0.1 to +0.1 eV for Sn, -1.2 to -0.3 eV for Ti, -1.1 to -0.3 eV for Cr, +0.3 to +0.4 eV for Fe and +0.2 to +0.9 eV for Co (at most 0.3%), and no other element was tested. A distance between such a line and another element's has that error too, and shifts between like compounds should be surer. On the molecules by which we chose the PAW files, r²SCAN's shifts differed on average from those of all-electron PySCF, whose whole core relaxes, by 0.15 eV for Al (6%; 6 molecules; 0.09 eV in the final-state part alone), 0.03 eV for O (2%; 8 molecules; 0.05 eV in the final-state part alone), 0.05 eV for C (1%; 10 molecules; 0.03 eV in the final-state part alone), 0.04 eV for N (1%; 8 molecules; 0.02 eV in the final-state part alone) and 0.09 eV for Ti (3%; 3 molecules; 0.10 eV in the final-state part alone). In tests on Al, Cu or Ru, a line moved by 0.02 eV on average and 0.07 at most with the holes twice as far apart, at the same coverage (6 holes, in PBEsol); by 0.01 eV on average and 0.02 at most with a finer k-mesh (6 holes, in PBEsol); by 0.04 eV on average and 0.14 at most with a cutoff of 600 eV and exact projectors (6 holes, in r²SCAN). At the top of a tall species the holes' distance moved one by 0.11 eV. No thicker slab of a metal was tested. No shift of a surface species from a free molecule was checked against measurements, and such a one also has the error of the face's vacuum level. The lines are for this coverage, and include the field of the species in the other cells. In three PBEsol tests outside metals, a quarter of the coverage moved a line by 0.14 to 0.37 eV, or 14 to 27% of the species' change to the vacuum level. A line also depends on its structure: bonds 0.02 Å shorter moved one molecule's Hf 4f by 0.22 eV.", "substrate": {"about": "Its own lines are of a hole in a supercell of 128 atoms of the bulk crystal, at the slab's calculated lattice. The scales' crystals have lattices of their own, so even a pure metal's line can differ a little from the one that sets its scale.", "binding_energy_eV": {"Ti 2p3/2": {"r²SCAN": 454.73, "RPBE": 454.75, "PBEsol": 454.76}, "N 1s": {"r²SCAN": 397.22, "RPBE": 397.22, "PBEsol": 397.43}}, "clean_face's_work_function_eV": {"r²SCAN": 2.43, "RPBE": 2.39, "PBEsol": 2.54}, "work_function_with_the_species_in_r²SCAN_eV": 3.26}, "lines": [{"line": "Al 2p3/2", "atom": "Al1", "which_is": "Al in C4H10AlO, bonded to O and C, and to 2 N of the surface", "atoms_like_it_with_itself": 1, "bond_lengths_ang": {"O": [1.76], "C": [1.99], "surface N": [1.88, 2.0]}, "height_over_the_clean_face's_outermost_heavy_atom_ang": 1.5, "doubt": "With a hole in every cell the work function is under 2 eV, so the species probably draws too many electrons. In one such test, putting the holes twice as far apart cut those by 30%, and the line by 0.11 eV.", "binding_energy_eV": {"r²SCAN": 73.43, "RPBE": 73.33, "PBEsol": 73.23}, "shifts": [{"from": "free AlMe2(OiPr)'s Al bonded to O and 2 C", "eV": {"r²SCAN": -3.58, "RPBE": -3.62, "PBEsol": -3.6}, "initial-state_part_in_r²SCAN_eV": -1.33, "final-state_part_in_r²SCAN_eV": -2.25}], "in_r²SCAN": {"bader_charge_without_and_with_the_hole_e": [2.39, 2.61], "species'_gain_of_bader_electrons_with_the_hole": 0.53, "correction_for_the_hole's_images_already_included_eV": -0.07}}, {"line": "O 1s", "atom": "O2", "which_is": "O in C4H10AlO, bonded to C and Al", "atoms_like_it_with_itself": 1, "bond_lengths_ang": {"C": [1.41], "Al": [1.76]}, "hydrogen_bonds": ["accepted from N, 1.74 Å from the H"], "height_over_the_clean_face's_outermost_heavy_atom_ang": 2.4, "doubt": "With a hole in every cell the work function is under 2 eV, so the species probably draws too many electrons. In one such test, putting the holes twice as far apart cut those by 30%, and the line by 0.11 eV.", "binding_energy_eV": {"r²SCAN": 531.53, "RPBE": 531.49, "PBEsol": 531.59}, "shifts": [{"from": "free AlMe2(OiPr)'s O bonded to C and Al", "eV": {"r²SCAN": -2.84, "RPBE": -2.82, "PBEsol": -2.78}, "initial-state_part_in_r²SCAN_eV": -1.26, "final-state_part_in_r²SCAN_eV": -1.58}], "in_r²SCAN": {"bader_charge_without_and_with_the_hole_e": [-1.38, -0.79], "species'_gain_of_bader_electrons_with_the_hole": 0.24, "correction_for_the_hole's_images_already_included_eV": -0.24}}, {"line": "C 1s", "atom": "C3", "which_is": "C in C4H10AlO, bonded to 3 H and Al", "atoms_like_it_with_itself": 1, "bond_lengths_ang": {"H": [1.09, 1.1, 1.1], "Al": [1.99]}, "height_over_the_clean_face's_outermost_heavy_atom_ang": 2.8, "doubt": "With a hole in every cell the work function is under 2 eV, so the species probably draws too many electrons. In one such test, putting the holes twice as far apart cut those by 30%, and the line by 0.11 eV.", "binding_energy_eV": {"r²SCAN": 284.26, "RPBE": 284.19, "PBEsol": 284.24}, "shifts": [{"from": "free AlMe2(OiPr)'s C bonded to 3 H and Al", "eV": {"r²SCAN": -2.89, "RPBE": -2.99, "PBEsol": -2.89}, "initial-state_part_in_r²SCAN_eV": -1.32, "final-state_part_in_r²SCAN_eV": -1.57}], "in_r²SCAN": {"bader_charge_without_and_with_the_hole_e": [-0.69, -1.36], "species'_gain_of_bader_electrons_with_the_hole": 0.34, "correction_for_the_hole's_images_already_included_eV": -0.13}}, {"line": "C 1s", "atom": "C4", "which_is": "C in C4H10AlO, bonded to H, O and 2 C", "atoms_like_it_with_itself": 1, "bond_lengths_ang": {"H": [1.1], "O": [1.41], "C": [1.52, 1.52]}, "height_over_the_clean_face's_outermost_heavy_atom_ang": 3.6, "doubt": "With a hole in every cell the work function is under 2 eV, so the species probably draws too many electrons. In one such test, putting the holes twice as far apart cut those by 30%, and the line by 0.11 eV.", "binding_energy_eV": {"r²SCAN": 287.48, "RPBE": 287.29, "PBEsol": 287.39}, "shifts": [{"from": "free AlMe2(OiPr)'s C bonded to H, O and 2 C", "eV": {"r²SCAN": -1.98, "RPBE": -2.11, "PBEsol": -2.01}, "initial-state_part_in_r²SCAN_eV": -0.94, "final-state_part_in_r²SCAN_eV": -1.04}], "in_r²SCAN": {"bader_charge_without_and_with_the_hole_e": [0.65, -0.49], "species'_gain_of_bader_electrons_with_the_hole": 0.42, "correction_for_the_hole's_images_already_included_eV": -0.14}}, {"line": "C 1s", "atom": "C5", "which_is": "C in C4H10AlO, bonded to 3 H and C", "atoms_like_it_with_itself": 2, "bond_lengths_ang": {"H": [1.09, 1.09, 1.09], "C": [1.52]}, "height_over_the_clean_face's_outermost_heavy_atom_ang": 3.9, "doubt": "With a hole in every cell the work function is under 2 eV, so the species probably draws too many electrons. In one such test, putting the holes twice as far apart cut those by 30%, and the line by 0.11 eV.", "binding_energy_eV": {"r²SCAN": 286.02, "RPBE": 285.85, "PBEsol": 285.89}, "shifts": [{"from": "free AlMe2(OiPr)'s C bonded to 3 H and C", "eV": {"r²SCAN": -1.84, "RPBE": -2.02, "PBEsol": -1.89}, "initial-state_part_in_r²SCAN_eV": -0.79, "final-state_part_in_r²SCAN_eV": -1.05}], "in_r²SCAN": {"bader_charge_without_and_with_the_hole_e": [0.03, -1.15], "species'_gain_of_bader_electrons_with_the_hole": 0.52, "range_of_the_like_atoms'_initial-state_shifts_from_this_one_eV": [0.0, 0.12], "correction_for_the_hole's_images_already_included_eV": -0.09}}, {"line": "N 1s", "atom": "N6", "which_is": "surface N bonded to H and 3 Ti, and to Al of the species", "atoms_like_it_with_itself": 1, "bond_lengths_ang": {"H": [1.02], "Ti": [2.1, 2.13, 2.31], "species Al": [2.0]}, "height_over_the_clean_face's_outermost_heavy_atom_ang": 0.2, "binding_energy_eV": {"r²SCAN": 397.18, "RPBE": 397.11, "PBEsol": 397.27}, "shifts": [{"from": "the substrate's own line", "eV": {"r²SCAN": -0.03, "RPBE": -0.11, "PBEsol": -0.17}, "initial-state_part_in_r²SCAN_eV": -0.71, "final-state_part_in_r²SCAN_eV": 0.68}], "in_r²SCAN": {"bader_charge_without_and_with_the_hole_e": [-1.7, -1.47], "correction_for_the_hole's_images_already_included_eV": -0.01}}, {"line": "N 1s", "atom": "N7", "which_is": "surface N bonded to 3 Ti, and to Al of the species", "atoms_like_it_with_itself": 1, "bond_lengths_ang": {"Ti": [1.96, 2.02, 2.06], "species Al": [1.88]}, "height_over_the_clean_face's_outermost_heavy_atom_ang": 0.0, "binding_energy_eV": {"r²SCAN": 395.91, "RPBE": 395.9, "PBEsol": 396.11}, "shifts": [{"from": "the substrate's own line", "eV": {"r²SCAN": -1.31, "RPBE": -1.32, "PBEsol": -1.33}, "initial-state_part_in_r²SCAN_eV": -1.43, "final-state_part_in_r²SCAN_eV": 0.12}], "in_r²SCAN": {"bader_charge_without_and_with_the_hole_e": [-1.73, -1.46], "correction_for_the_hole's_images_already_included_eV": 0.0}}], "agreement_of_the_functionals": {"shifts_whose_sign_they_agree_on": 6, "shifts_whose_sign_they_disagree_on": 0, "other_shifts_within_0.1_eV_of_zero_in_one_or_more": 1, "their_mean_span": "0.09 eV, or 5% of the shifts' mean size"}, "clean_face's_top_atoms'_binding_energies_in_r²SCAN_eV": ["N bonded to H and 3 Ti, 0.0 Å deep: 396.56", "N bonded to 6 Ti, 2.3 Å deep: 397.12"], "structure": {"about": "In Å, with z along the outward normal. The atoms with lines are numbered, and the rest of the species and the slab's nearest atoms follow.", "cell_ang": [[10.347, 0.0, 0.0], [-5.174, 8.961, 0.0], [0.0, 0.0, 25.0]], "atoms": ["Al1 0.00 0.00 0.00", "O2 -1.49 0.23 0.91", "C3 1.45 -0.14 1.36", "C4 -1.88 -0.20 2.19", "C5 -3.25 0.38 2.50", "N6 0.04 -1.57 -1.24", "N7 0.10 1.22 -1.43", "H 2.03 -1.07 1.30", "H 1.03 -0.11 2.37", "H 2.17 0.68 1.30", "C -1.89 -1.72 2.27", "H -2.18 -2.07 3.27", "H -0.90 -2.13 2.04", "H -2.61 -2.12 1.55", "H -1.16 0.18 2.94", "H -3.98 -0.01 1.78", "H -3.58 0.12 3.50", "H -3.23 1.47 2.40", "H 0.31 -2.30 -0.57", "H -2.48 -0.13 -0.48", "Ti 0.93 2.70 -2.42", "Ti -1.60 1.27 -2.52", "Ti 1.00 -0.22 -2.59", "H 2.72 -0.24 -0.48", "Ti -1.64 -1.71 -2.50", "H -2.46 -3.20 -0.43", "Ti 0.98 -3.22 -2.56", "N -2.52 -0.22 -1.50", "H 2.72 2.73 -0.43", "H -5.04 1.24 -0.44", "H 2.71 -3.22 -0.43", "N -0.76 -0.24 -3.76", "N -0.75 2.75 -3.74", "N 1.83 1.27 -3.76", "H -2.43 2.64 -0.44", "N 2.71 -0.23 -1.49", "H -5.05 -1.69 -0.45", "N -2.49 2.75 -1.45", "N 2.70 2.75 -1.44", "N -2.49 -3.22 -1.44", "N 0.10 4.25 -1.44", "N -0.76 -3.21 -3.74"]}, "run_times": ["the ground state of a slab in VASP, in PBEsol and then RPBE and then r²SCAN (135 atoms): 3,094 s on 16 vCPUs (AMD EPYC).", "a core hole of a slab in VASP, in PBEsol and then RPBE and then r²SCAN, 7 runs (135 atoms): 2,875 to 3,948 s each on 16 vCPUs (AMD EPYC, Intel Xeon)."]}